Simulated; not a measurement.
{"formula": "NiPt2S4", "space_group": "Fd-3m", "property": "band gap", "method": {"name": "HSE06, without phonons or spin–orbit coupling, but for the values that name the coupling", "program": "dft", "known_error": "In our tests on eight compounds of Cr, Fe, Co or Ni without moments, HSE06's gap was always wider than the measured one, by 0.5 to 2.3 eV, about as much as it lay above plain r²SCAN's."}, "notes": ["HSE06's band edges were sought on its k-mesh, at points where the ground state's bands lie at or near their edges, and where its own levels pointed to a narrower gap. So a place that symmetry doesn't fix is usually taken from those bands, and is only rough.", "The change that spin–orbit coupling makes to the gap is from HSE06 made self-consistent with it.", "Coordinates of k are in the reciprocal axes of the conventional cell."], "structure": {"origin_choice": 2, "cell": {"a": 9.801}, "sites": [["Ni", "8a", 0.125, 0.125, 0.125], ["Pt", "16d", 0.5, 0.5, 0.5], ["S", "32e", 0.2548, 0.2548, 0.2548]], "relaxed_in": "r²SCAN", "starting_structure": "a calculated one from the Alexandria database"}, "values": {"band_gap_eV": 0.51, "gap_type": "indirect", "valence_top_at": "Γ", "conduction_bottom_at": "near k = (0.83, 0, 0)", "least_direct_gap_eV": 1.13, "least_direct_gap_at": "near k = (0.77, 0.08, 0)", "band_gap_with_spin_orbit_eV": 0.49, "least_direct_gap_with_spin_orbit_eV": 1.15}, "ground_state": {"method": "r²SCAN", "program": "dft", "energy_above_hull_meV_per_atom": 43, "band_gap_eV": 0.19, "band_gap_with_spin_orbit_eV": 0.21, "magnetic_order": "none"}, "run_times": {"this_property": ["HSE06 single point with band energies, 2 runs (14 atoms, bands at 2 k-points): 11 s (16 k-points) and 22 s (4×4×4 k-mesh) on 16 vCPUs (AMD EPYC).", "HSE06 single point (14 atoms, 4×4×4 k-mesh): 10 s on 16 vCPUs (AMD EPYC).", "HSE06+SOC single point with band energies (14 atoms, 16 k-points, bands at 2 k-points): 72 s on 16 vCPUs (AMD EPYC).", "Together these used 31 vCPU-minutes."]}}